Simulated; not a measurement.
{"formula": "C14H10Cl2Fe2O4Si", "space_group": "C2/c", "property": "Mössbauer parameters", "of": {"nucleus": "57Fe"}, "method": {"name": "r²SCAN+rVV10", "program": "dft", "known_error": "In our tests its isomer shifts missed 37 measured ones by 0.07 mm/s on average, and its splittings were typically a quarter off, but far more in FeSi, FeP and FeSe and where d orbitals are nearly degenerate."}, "notes": ["The parameters are for atoms at rest. Velocities are for the γ ray of 14.41 keV. The splitting has the sign of eQVzz, for the excited level's tabulated quadrupole moment Q of +160 mb (Stone, IAEA, INDC(NDS)-0833, 2021).", "The isomer shift is against α-iron, at room temperature, from the density at the nucleus by a straight line that is fitted to the measured shifts of 37 sites.", "The remaining notes are on the crystal's structure and ground state.", "In a crystal of molecules, the gap in r²SCAN+rVV10 was typically 35 to 45% narrower than by G₀W₀ in our tests."], "values": {"sites": {"Fe": {"isomer_shift_mm_per_s": -0.13, "quadrupole_splitting_mm_per_s": 1.45, "Vzz_1e21_V_per_m2": 8.41, "asymmetry": 0.46, "Vzz_axis": "at 51° to its shortest bond (to C)"}}}, "structure": {"cell": {"a": 18.691, "b": 7.435, "c": 13.33, "beta": 120.97}, "sites": [["Fe", "8f", 0.1235, 0.2433, 0.3056], ["H", "8f", 0.0109, 0.1944, 0.0578], ["H", "8f", 0.039, 0.0879, 0.7017], ["H", "8f", 0.1558, 0.3568, 0.1279], ["H", "8f", 0.2031, 0.0983, 0.86], ["H", "8f", 0.2233, 0.3239, 0.6861], ["Si", "4e", 0, 0.387, 0.25], ["C", "8f", 0.0701, 0.1536, 0.1313], ["C", "8f", 0.085, 0.0053, 0.2068], ["C", "8f", 0.1273, 0.1792, 0.4326], ["C", "8f", 0.1475, 0.2389, 0.1679], ["C", "8f", 0.1714, 0.4483, 0.3616], ["C", "8f", 0.1727, -0.0022, 0.2896], ["C", "8f", 0.2113, 0.1417, 0.2657], ["O", "8f", 0.1317, 0.135, 0.5186], ["O", "8f", 0.2051, 0.4171, 0.9], ["Cl", "8f", 0.0184, 0.427, 0.884]], "relaxed_in": "r²SCAN+rVV10", "starting_structure": "a measured one from the Crystallography Open Database"}, "ground_state": {"method": "r²SCAN+rVV10", "program": "dft", "energy_above_hull_meV_per_atom": 330, "magnetic_order": "none"}, "notes_on_the_results": {"notes": ["By Löwdin's projections, Fe's d orbitals hold 6.92 electrons, and dxy + dx²−y² − (dxz + dyz)/2 − dz² is +0.36, with z along the axis of Vzz. These counts move charge from anions to cations, so they compare only between sites with like neighbours, and to about 0.03 electron. A positive imbalance makes Vzz more positive, but uneven p orbitals, which aren't counted, often outweigh it."]}, "run_times": {"this_property": ["r²SCAN+rVV10 single point with electric field gradients (66 atoms, 60 k-points): 41 s on 16 vCPUs (Intel Xeon).", "r²SCAN+rVV10 single point (66 atoms, 60 k-points): 81 s on 16 vCPUs (Intel Xeon).", "Together these used 33 vCPU-minutes."]}}